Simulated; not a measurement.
{"material": "amorphous HfAl₂O₅", "defect": "interstitial O", "method": "These results are calculated by density functional theory, in the hybrid HSE06 unless a key names another functional. The film is modelled by 6 periodic cells, with no surface, which were chosen from 8 for a low energy and a wide gap. First the learned potential PET-MAD-S 1.6 quenched them from the melt at about 70 K/ps, with springs to keep hot anions from pairing. r²SCAN then aged each by keeping whichever of over 100 local disturbances lowered it, and r²SCAN+rVV10 relaxed it to zero stress. Plain r²SCAN then relaxed its atoms once more. Each site is a random hollow of a cell. The film only relaxes about the defect, and isn't melted or annealed with it. The search can move the defect by a bond or more, and to another place at each charge. Our plane-wave PAW DFT code relaxed each charge at fixed volume and spin, first in r²SCAN (500 eV) from distorted starts and from the neighbouring charges' structures, and then in HSE06 (450 eV) from the best of those, at the k-point (¼, ¼, ¼), with Γ too for the band edges. Spin–orbit coupling and zero-point motion are left out. Charged cells have Kumagai and Oba's correction, and vertical levels that of Gake et al., both in our own code, with the film's dielectric constants from perturbation theory in r²SCAN, at Γ in one to three of its cells.", "known_error": "In our tests, mostly on vacancies, H and main-group guests in oxides and nitrides, a site's thermodynamic level in HSE06 moved by 0.05 eV in VASP at the same structures (root mean square), by 0.2 in a cell four times as large, and by 0.2 with 60% more starts, which moved a mean of six sites by 0.1. Most hardly moved, and a few by 1 eV or more. Those starts moved HSE06's vertical levels by 0.4 eV, and formation energies in both HSE06 and r²SCAN by 0.2, apart from two sites in Si₃N₄. Where we compared them, HSE06's gaps of such cells lay from about 1.5 eV under measured ones (SiO₂ and AlN) to about 1 over (Nb₂O₅), so whether a level near an edge is in a real film's gap isn't settled.", "check_against_measurements": "In HSE06, eleven vertical levels in amorphous oxides were 0.9 eV from measured absorption, photoemission and detrapping energies (root mean square), which misses our bar of 0.6, though an absorption also has the attraction that these leave out. The error in a change was 1.2 eV, against 2.1 for predicting none. HSE06's thermodynamic levels in two silicate glasses failed against redox potentials in melts: under 80% of pairs were in order, and changes were worse than predicting none. A melt compensates each charge and these cells don't, and the errors follow the defect's charge, by about 1 eV for each unit.", "definitions": "A level is the Fermi level at which two relaxed charges are equal in energy, whatever barrier lies between them. A vertical level keeps the atoms of its first charge, and has no attraction between electron and hole. Each method's edges are its own highest filled and lowest empty levels of the same cell with nothing added. They can be tail states, and they and the film's own traps can lie on the miscoordinated atoms that a fast quench leaves. U is the level at which a charge gains an electron less that at which it loses one. It is given only at sites where every carrier is on or beside the defect, so its mean needn't be the difference of the mean levels. A carrier counts as spread if under about half of it lies in a sphere of 15 atoms' volume. So small a cell can't hold a shallow, hydrogen-like state. A state with no unpaired electron is spin-restricted. Each method has its own state of each charge, which is the lowest that it found, except that one with a spread carrier has to be 0.7 eV lower to count, and one with a carrier trapped elsewhere 0.5 eV. Charges that weren't tried can be lower, as the film itself can trap further carriers. A bond is any contact within 0.45 Å of the covalent radii's sum that no third atom bridges at over 80°. Formation energies have the Fermi level at the method's own valence edge, and exchange atoms with O₂ molecules. They leave out what the glass itself gained, where undoing the defect shows a gain. An atom's spin or share is that in its Voronoi cell.", "charges_tried": ["+1", "0", "−1", "−2"], "site": "2 of 6", "place_angstrom": [0.61, 7.41, 2.31], "the_host_cells_atoms_by_number_of_bonds_in_r2scan": {"Al": {"4": 13, "5": 8, "6": 7}, "Hf": {"6": 6, "7": 7, "8": 1}, "O": {"2": 2, "3": 49, "4": 19}}, "structure_before_relaxing_made_from_the_r2scan_host": {"lattice_angstrom": [[10.732, -0.236, -0.228], [-0.23, 10.615, 0.02], [-0.227, 0.023, 10.949]], "positions_angstrom": {"Al1": [4.7, 9.43, 9.65], "Al2": [2.92, 1.14, 8.83], "Al3": [5.49, 3.4, 0.52], "Al4": [5.31, 6.59, 3.25], "Al5": [2.24, 4.52, 8.93], "Al6": [5.73, 9.26, 7.14], "Al7": [6.22, 8.2, 0.74], "Al8": [2.58, 7.55, 4.81], "Al9": [5.25, 9.54, 4.17], "Al10": [9.05, 7.23, 0.06], "Al11": [7.95, 2.32, 3.15], "Al12": [4.5, 2.11, 3.25], "Al13": [7.86, 7.38, 3.32], "Al14": [5.04, 6.18, 6.59], "Al15": [5.91, 1.43, 9.15], "Al16": [9.43, 2.27, 7.7], "Al17": [-0.6, 1.37, 5.15], "Al18": [4.65, 0.27, 1.13], "Al19": [2.67, 4.89, 3.55], "Al20": [5.08, 3.78, 8.22], "Al21": [10.55, 3.86, 3.59], "Al22": [0.62, 2.43, 10.45], "Al23": [8.09, 4.91, 1.52], "Al24": [1.06, 1.83, 2.57], "Al25": [8.66, 4.99, 9.36], "Al26": [5.43, 4.01, 4.84], "Al27": [6.66, 6.83, 8.88], "Al28": [0.74, 5.28, 6.14], "Hf29": [8.53, -0.19, 9.1], "Hf30": [0.55, 10.45, 7.16], "Hf31": [2.9, 3.01, 6.3], "Hf32": [6.69, 1.67, 5.87], "Hf33": [3.79, 6.57, 0.07], "Hf34": [2.6, 7.97, 8.03], "Hf35": [10.46, 7.96, 4.89], "Hf36": [9.47, 9.7, 1.72], "Hf37": [1.23, 9.52, 10.48], "Hf38": [2.37, 10.08, 3.18], "Hf39": [0.43, 5.35, 0.76], "Hf40": [8.85, 2.06, 0.38], "Hf41": [9.8, 7.6, 8.19], "Hf42": [8.47, 5.2, 6.17], "O43": [7.37, 1.32, 10.04], "O44": [5.61, 3.12, 9.79], "O45": [8.56, 1.0, 2.12], "O46": [9.34, 3.96, -0.15], "O47": [6.26, 10.12, 8.63], "O48": [1.96, 6.53, 0.77], "O49": [9.52, 6.05, 1.44], "O50": [4.96, 7.33, 1.59], "O51": [9.13, 8.64, 3.42], "O52": [10.24, 9.81, 8.72], "O53": [1.07, 6.51, 4.94], "O54": [5.51, 7.72, 10.0], "O55": [2.69, 1.59, 3.19], "O56": [4.2, 3.96, 3.42], "O57": [10.38, 6.22, 6.79], "O58": [1.9, 4.11, 4.96], "O59": [4.45, 4.78, 0.48], "O60": [4.18, 9.16, 7.9], "O61": [0.35, -0.11, 5.1], "O62": [10.02, 4.21, 5.24], "O63": [8.95, 3.92, 7.9], "O64": [4.89, 0.15, 2.99], "O65": [1.16, 4.1, 10.24], "O66": [5.64, 5.45, 8.22], "O67": [8.44, 1.53, 4.71], "O68": [5.61, 9.82, 0.44], "O69": [3.46, 6.46, 3.61], "O70": [-0.24, 8.7, 0.62], "O71": [7.01, 5.95, 2.56], "O72": [1.09, 4.65, 2.64], "O73": [3.33, 3.12, 8.55], "O74": [2.4, 1.25, 7.08], "O75": [1.44, 8.68, 6.45], "O76": [8.18, 8.29, 9.41], "O77": [8.15, 6.2, 7.97], "O78": [7.16, 3.35, 1.19], "O79": [6.3, 2.51, 3.73], "O80": [7.91, 8.2, 1.21], "O81": [7.03, 3.76, 5.82], "O82": [9.57, 8.8, 6.56], "O83": [0.73, 0.12, 2.37], "O84": [0.29, 2.5, 1.15], "O85": [4.73, 2.02, 1.36], "O86": [9.45, 0.06, -0.01], "O87": [5.92, 10.25, 5.67], "O88": [3.42, 6.95, 6.39], "O89": [2.99, 6.09, 9.05], "O90": [5.65, 2.14, 7.56], "O91": [9.93, 6.18, 9.88], "O92": [-0.16, 1.77, 6.82], "O93": [1.49, 4.33, 7.38], "O94": [4.53, 2.18, 5.2], "O95": [6.24, 8.18, 3.67], "O96": [9.89, 1.83, 9.33], "O97": [4.4, 0.63, 9.7], "O98": [8.98, 3.76, 2.75], "O99": [2.82, 10.04, 1.22], "O100": [1.99, 10.06, 8.61], "O101": [8.11, 1.12, 7.39], "O102": [6.15, 7.59, 7.14], "O103": [7.46, 5.95, 10.43], "O104": [1.76, 1.18, 10.21], "O105": [3.13, 8.56, 10.18], "O106": [1.31, 8.53, 3.74], "O107": [0.9, 7.92, 9.18], "O108": [0.13, 2.37, 3.92], "O109": [3.63, 9.02, 4.52], "O110": [5.69, 5.81, 4.9], "O111": [8.69, 6.62, 4.74], "O112": [4.43, 4.34, 6.48], "O113": [0.61, 7.41, 2.31]}}, "gap_in_hse06_ev": 5.89, "gap_in_r2scan_ev": 4.81, "levels": [{"charges": "+1/0", "above_valence_edge_in_hse06_ev": 1.14, "below_conduction_edge_in_hse06_ev": 4.74, "above_valence_edge_in_r2scan_ev": 0.37}, {"charges": "0/−1", "above_valence_edge_in_hse06_ev": 1.96, "below_conduction_edge_in_hse06_ev": 3.93, "above_valence_edge_in_r2scan_ev": 0.88}, {"charges": "−1/−2", "above_valence_edge_in_hse06_ev": 2.36, "below_conduction_edge_in_hse06_ev": 3.52, "above_valence_edge_in_r2scan_ev": 1.59}], "vertical_levels": [{"from_charge": "+1", "to_charge": "0", "above_valence_edge_in_hse06_ev": 3.56, "below_conduction_edge_in_hse06_ev": 2.32}, {"from_charge": "0", "to_charge": "−1", "above_valence_edge_in_hse06_ev": 6.45, "below_conduction_edge_in_hse06_ev": -0.56, "notes_on_hse06": ["Here it lies within the conduction band."]}, {"from_charge": "−1", "to_charge": "−2", "above_valence_edge_in_hse06_ev": 4.16, "below_conduction_edge_in_hse06_ev": 1.72}, {"from_charge": "−2", "to_charge": "−1", "above_valence_edge_in_hse06_ev": 0.8, "below_conduction_edge_in_hse06_ev": 5.09}], "u_by_charge_in_hse06_ev": {"0": 0.81, "−1": 0.41}, "states_in_hse06": [{"charge": "+1", "unpaired_electrons": 1, "carriers": "on or beside the defect", "lowest_of_the_charges_tried_at_fermi_levels": "below 1.14 eV", "formation_energy_in_hse06_ev": -0.3, "formation_energy_in_r2scan_ev": 0.33, "correction_included_in_hse06_ev": 0.22, "bonds_of_the_added_O": "O at 1.31, Hf at 2.10, Hf at 2.25 Å", "O_atoms_that_moved_over_1.2_angstrom_and_may_have_moved_the_defect": 2, "new_bonds_between_anions": ["O106–O113 at 1.31 Å"], "atoms_with_most_spin": [{"atom": "O106", "spin": 0.6, "from_the_added_atom_angstrom": 1.3, "bonds": "O at 1.31 Å"}, {"atom": "O113", "spin": 0.33}], "unpaired_electrons_tried_in_either_method": [1, 3], "starts": {"HSE06": 2, "r²SCAN": 26}, "largest_force_ev_per_angstrom": 0.047, "relaxed_positions_of_atoms_that_moved_over_0.15_angstrom": {"Al8": [2.7, 7.48, 4.96], "Al18": [4.67, 0.36, 0.94], "Hf35": [10.31, 7.94, 5.05], "Hf38": [2.45, 10.17, 3.0], "O99": [2.84, 10.18, 1.07], "O106": [1.44, 8.13, 2.59], "O109": [3.5, 9.0, 4.41], "O113": [1.09, 8.73, 3.7]}}, {"charge": "0", "unpaired_electrons": 0, "carriers": "on or beside the defect", "lowest_of_the_charges_tried_at_fermi_levels": "above 1.14 eV and below 1.96 eV", "formation_energy_in_hse06_ev": 0.84, "formation_energy_in_r2scan_ev": 0.69, "bonds_of_the_added_O": "O at 1.45, Al at 1.81, Hf at 2.13 Å", "O_atoms_that_moved_over_1.2_angstrom_and_may_have_moved_the_defect": 1, "new_bonds_between_anions": ["O72–O113 at 1.45 Å"], "other_minima": [{"uncorrected_energy_over_this_in_hse06_ev": 0.19, "unpaired_electrons": 0}, {"uncorrected_energy_over_this_in_hse06_ev": 0.55, "unpaired_electrons": 0}], "unpaired_electrons_tried_in_either_method": [0, 2], "starts": {"HSE06": 4, "r²SCAN": 26}, "largest_force_ev_per_angstrom": 0.026, "relaxed_positions_of_atoms_that_moved_over_0.15_angstrom": {"Al11": [7.99, 2.16, 3.2], "Al19": [2.95, 4.77, 3.56], "Al21": [10.35, 3.82, 3.66], "Al24": [1.2, 2.01, 2.53], "Al26": [5.44, 4.07, 4.99], "Hf39": [0.38, 5.36, 0.61], "O56": [4.5, 3.95, 3.43], "O72": [1.86, 3.98, 2.33], "O79": [6.37, 2.06, 3.73], "O98": [8.82, 3.73, 2.85], "O113": [0.7, 4.8, 2.64]}}, {"charge": "−1", "unpaired_electrons": 1, "carriers": "on or beside the defect", "lowest_of_the_charges_tried_at_fermi_levels": "above 1.96 eV and below 2.36 eV", "formation_energy_in_hse06_ev": 2.79, "formation_energy_in_r2scan_ev": 1.57, "correction_included_in_hse06_ev": 0.06, "bonds_of_the_added_O": "Al at 1.76, Hf at 2.07, Al at 2.08 Å", "O_atoms_that_moved_over_1.2_angstrom_and_may_have_moved_the_defect": 2, "atoms_with_most_spin": [{"atom": "O72", "spin": 0.68, "from_the_added_atom_angstrom": 2.1, "bonds": "Al at 1.81, Al at 1.88 Å"}, {"atom": "O113", "spin": 0.31}], "unpaired_electrons_tried_in_either_method": [1], "starts": {"HSE06": 1, "r²SCAN": 20}, "largest_force_ev_per_angstrom": 0.024, "relaxed_positions_of_atoms_that_moved_over_0.15_angstrom": {"Al19": [2.77, 4.71, 3.38], "Al24": [1.28, 2.03, 2.53], "Al26": [5.4, 4.09, 4.98], "O55": [2.79, 1.49, 3.42], "O56": [4.45, 3.93, 3.46], "O72": [2.21, 3.59, 2.07], "O79": [6.37, 2.06, 3.73], "O83": [0.84, 0.26, 2.34], "O113": [0.8, 4.98, 2.78]}}, {"charge": "−2", "unpaired_electrons": 0, "lowest_of_the_charges_tried_at_fermi_levels": "above 2.36 eV", "formation_energy_in_hse06_ev": 5.16, "formation_energy_in_r2scan_ev": 3.16, "correction_included_in_hse06_ev": 0.42, "bonds_of_the_added_O": "Al at 1.72, Hf at 2.01, Al at 2.07 Å", "O_atoms_that_moved_over_1.2_angstrom_and_may_have_moved_the_defect": 2, "unpaired_electrons_tried_in_either_method": [0], "starts": {"HSE06": 2, "r²SCAN": 11}, "largest_force_ev_per_angstrom": 0.014, "relaxed_positions_of_atoms_that_moved_over_0.15_angstrom": {"Al8": [2.63, 7.44, 4.7], "Al13": [7.93, 7.36, 3.19], "Al17": [-0.48, 1.47, 5.13], "Al19": [2.66, 4.69, 3.28], "Al21": [10.37, 3.91, 3.6], "Al24": [1.33, 2.13, 2.5], "Al26": [5.37, 4.11, 4.97], "Hf36": [9.63, 9.78, 1.76], "Hf39": [0.48, 5.17, 0.94], "O53": [1.1, 6.63, 5.09], "O55": [2.8, 1.5, 3.46], "O56": [4.43, 3.94, 3.45], "O69": [3.45, 6.32, 3.52], "O72": [2.18, 3.6, 1.95], "O79": [6.36, 2.05, 3.72], "O83": [0.85, 0.32, 2.33], "O84": [0.13, 2.5, 1.12], "O98": [8.83, 3.71, 2.78], "O113": [0.68, 5.19, 2.94]}}]}